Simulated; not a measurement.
{"formula": "TaNb5W6", "space_group": "Immm", "property": "electric field gradients and quadrupole couplings", "method": {"name": "r²SCAN", "program": "dft", "known_error": "In our tests on 74 crystals, 83 quadrupole couplings of various elements lay typically 10% from the measured ones, and within 25% four times in five, though small ones can be far off."}, "notes": ["Spin–orbit coupling is left out, which can move the gradients at and beside Ta and W. In our tests it moved some heavy elements' by next to nothing, and Bi's in Bi₂Se₃ by over half."], "caution": "Some of these results are doubtful; see the notes after them.", "structure": {"cell": {"a": 4.562, "b": 6.453, "c": 13.682}, "sites": [["Ta", "2a", 0, 0, 0], ["Nb", "2d", 0.5, 0, 0.5], ["Nb", "4i", 0, 0, 0.3332], ["Nb", "4j", 0.5, 0, 0.166], ["W", "4h", 0, 0.2496, 0.5], ["W", "8l", 0, 0.2502, 0.1668]], "relaxed_in": "r²SCAN", "starting_structure": "a calculated one from the Alexandria database"}, "values": {"sites": null}, "ground_state": {"method": "r²SCAN", "program": "dft", "energy_above_hull_meV_per_atom": 24, "magnetic_order": "none"}, "notes_on_the_results": {"notes": ["The gradients are for atoms at rest. Vzz is the tensor's principal value of largest size, in 10²¹ V/m², and η its asymmetry. C_Q is the size of eQVzz/h, for ⁹³Nb, which has spin 9/2 and Q = −320 mb (Stone, IAEA, INDC(NDS)-0833, 2021). A site's number counts its element's sites in the structure's order. None is given as a value, since a gradient at Nb didn't settle.", "The gradient at Nb1 didn't settle, since its Vzz of about −0.45 changes by 0.41 on a coarser mesh of k-points.", "The gradient at Nb2 didn't settle, since its Vzz of about −0.02 changes by 0.36 on a coarser mesh of k-points.", "The gradient at Nb3 didn't settle, since its Vzz of about +0.05 changes by 0.36 on a coarser mesh of k-points.", "Vzz at other sites: Ta −0.98, W1 −1.85 (with η = 0.94, so of unsure sign), W2 −1.92. Vzz at Ta and W is unsure, since it changes much with the k-points.", "At another element's site that isn't called unsure, a coarser mesh of k-points may change the gradient by up to a quarter, or by 0.04 × 10²¹ V/m² where it is small."]}, "run_times": {"this_property": ["r²SCAN single point with electric field gradients, 2 runs (12 atoms): 9 s (480 k-points) and 15 s (960 k-points) on 16 vCPUs (AMD EPYC)."]}}